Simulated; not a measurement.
{"formula": "Cs2SnO12H6", "space_group": "P-3", "property": "refractive index and optical absorption", "method": {"name": "r²SCAN+rVV10 by independent particles, moved to HSE06's gap, without excitons, local fields, phonons or spin–orbit coupling", "program": "dft", "known_error": "In our tests on 54 crystals with direct gaps over 1.2 eV, it missed the refractive index measured below the gap by 3% on average, while Abbe numbers were about a quarter too high, and absorption near the edge was often only half the measured."}, "notes": ["Coordinates of k are in the reciprocal axes of the conventional cell.", "The remaining notes are on the crystal's structure and ground state.", "The gap in r²SCAN+rVV10 is typically 20 to 30% too narrow, by our tests."], "values": {"refractive_index_at_long_wavelengths": 1.66, "electronic_permittivity": 2.74, "refractive_index_at_589_nm": 1.67, "refractive_index_at_589_nm_by_polarisation": {"across c": 1.68, "along c": 1.66}, "birefringence_at_long_wavelengths": 0.014, "birefringence_at_589_nm": 0.013, "abbe_number": 53, "onset_of_direct_absorption_at_1_per_μm_eV": 5.42, "onset_above_band_gap_eV": 0.52, "onset_of_direct_absorption_at_10_per_μm_eV": 5.57, "direct_absorption_at_589_nm_per_μm": 0, "efficiency_of_an_ideal_solar_cell_0.5_μm_thick_by_direct_absorption_percent": 0.0}, "structure": {"cell": {"a": 7.494, "c": 5.057}, "sites": [["Cs", "2d", "1/3", "2/3", 0.1147], ["Sn", "1a", 0, 0, 0], ["O", "6g", 0.0708, 0.26, 0.7722], ["O", "6g", 0.0775, 0.7158, 0.682], ["H", "6g", 0.0308, 0.7312, 0.5019]], "relaxed_in": "r²SCAN+rVV10", "starting_structure": "a measured one from the Crystallography Open Database"}, "ground_state": {"method": "r²SCAN+rVV10", "program": "dft", "energy_above_hull_meV_per_atom": 221, "magnetic_order": "none"}, "notes_on_the_results": {"notes": ["Every transition is moved up by 1.41 eV, which makes the least direct gap 4.91 eV, as in HSE06. That is also its band gap, to within 0.02 eV.", "The transition across r²SCAN+rVV10's least direct gap, at a point near k = (0.64, −0.29, 0.47), is weak: its Kane energy 2|p|²/m is 0.03 eV, as a mean over polarisations (0.05 across c and 0.00 along c). That is summed over the 2 transitions within about 0.03 eV of the lowest. No transition at that point up to 3.0 eV higher has a mean Kane energy of 1 eV.", "Direct absorption that is under 1 per μm, but can still matter in a thick piece, begins at the least direct gap of 4.91 eV.", "Some polarisation reaches 1 per μm at 5.41 eV, and at 5.55 eV all of them do, a spread of 0.14 eV. By axis, it is first reached at 5.55 eV across c and 5.41 eV along c.", "Up to 12 eV, the mean ε₂, smoothed by 0.1 eV, has peaks of 1.2 at 6.1 eV, 0.82 at 8.5 eV, 2.2 at 9.8 eV and 3.9 at 11.7 eV.", "The onsets share the error of HSE06's gap. In our tests on crystals other than halides to which it gave 4 to 6 eV, HSE06 missed 14 measured band gaps by 0.4 eV on average, nearly always too narrow, and 28 edges of absorption by as much, either way."]}, "run_times": {"this_property": ["HSE06 single point with band energies (21 atoms, 24 k-points, bands at 2 k-points): 18 s on 16 vCPUs (AMD EPYC).", "r²SCAN+rVV10 single point with independent-particle optics, 2 runs (21 atoms, 72 k-points): 23 s (1 k-point for the optics, 35 empty bands) and 3.9 min (57 empty bands, k·p interpolation between the k-points) on 4 vCPUs (AMD EPYC).", "Together these used 22 vCPU-minutes."]}}